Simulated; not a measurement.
{"formula": "BaZnNpO5", "space_group": "C2/c", "property": "relaxed structure and formation energy", "method": {"name": "r²SCAN", "program": "dft", "known_error": "On compounds of Pa to Cm in our tests, with or without rVV10, it missed over 50 measured formation enthalpies by 0.07 to 0.08 eV per atom and 147 volumes by 2.2% on average."}, "notes": ["A learned potential took the relaxation's first steps, and DFT finished it. No distortion of lower symmetry was looked for, except any that an order of spins or orbitals brings, so the crystal may be unstable against one.", "The values with spin–orbit coupling rest on a further run, with no atom moved and the spins started along c. All the others leave it out. With Pa to Cm we haven't tested the coupling's effect on the formation energy against measurement, and it can differ much between functionals and between programs.", "The hull is built from a list of measured and predicted phases of these elements, in the same method. Most of those were relaxed by a learned potential and then loosely by DFT, which in a few left the potential's cell as it was.", "In our tests the cohesive energies of Th to Cm missed by up to 1 eV per atom.", "A label such as O1 counts that element's sites, in the structure's order.", "The formation energy is relative to bcc Ba, hcp Zn, α-Np and O₂ molecules.", "Our list of phases has no other structure of this formula, so none was compared.", "A partly filled 5f shell has several states in r²SCAN, and a calculation can end in one that is up to 0.1 eV per atom above the lowest, with another gap and another ranking of the magnetic orders.", "The moments on neptunium are the spins alone, without the orbital moment, which opposes the spin and is usually as large or larger. The real moments on neptunium, and their order, may be quite different, or they may vanish.", "Neptunium has no stable isotope, so this crystal is radioactive.", "With spin–orbit coupling a gap in r²SCAN is usually too narrow, so it needn't be nearer the real one than the gap without.", "r²SCAN can choose the wrong magnetic order, or give one to a crystal that really has none."], "structure": {"cell": {"a": 7.244, "b": 9.771, "c": 7.991, "beta": 113.9}, "sites": [["Ba", "4e", 0, 0.333, 0.25], ["Zn", "4e", 0, 0.6912, 0.25], ["Np", "4a", 0, 0, 0], ["O", "4e", 0, 0.0655, 0.25], ["O", "8f", 0.091, 0.1959, 0.5951], ["O", "8f", 0.2077, 0.4398, 0.9074]], "relaxed_in": "r²SCAN", "before_relaxation": {"source": "a calculated one from the Alexandria database", "space_group": "C2/c", "cell": {"a": 7.409, "b": 9.886, "c": 8.095, "beta": 114.97}, "sites": [["Ba", "4e", 0, 0.3305, 0.25], ["Zn", "4e", 0, 0.692, 0.25], ["Np", "4a", 0, 0, 0], ["O", "4e", 0, 0.0622, 0.25], ["O", "8f", 0.0885, 0.1968, 0.5931], ["O", "8f", 0.2102, 0.4419, 0.9022]]}}, "values": {"formation_energy_eV_per_atom": -2.804, "energy_above_hull_meV_per_atom": 69, "cohesive_energy_eV_per_atom": 5.56, "band_gap_eV": 1.93, "gap_is_direct": true, "least_direct_gap_eV": 1.93, "density_g_per_cm3": 6.68, "volume_Å3_per_atom": 16.16, "magnetic_order": "antiferromagnetic", "kind_of_order_is_decided_in_this_method": true, "net_moment_μB_per_formula_unit": 0.0, "formation_energy_with_spin_orbit_eV_per_atom": -2.84, "band_gap_with_spin_orbit_eV": 1.58, "dimensions_of_bonding": 3, "is_polar": false, "nearest_neighbours_Å": {"Zn–O": 1.96, "Np–O": 2.03, "Ba–O": 2.61}, "neighbours": {"Ba": "7 O at 2.61 to 2.89 Å", "Zn": "4 O (2 at 1.96 and 2 at 1.99 Å) [ZnO₄ tetrahedron, angles 100 to 114°]", "Np": "6 O (2 at 2.03, 2 at 2.07 and 2 at 2.10 Å) [NpO₆ octahedron, angles 87 to 93°]", "O1": "2 Np at 2.10 Å (144° apart) and 1 Ba at 2.61 Å", "O2": "1 Zn at 1.96 Å, 1 Np at 2.07 Å and 2 Ba at 2.72 and 2.89 Å", "O3": "1 Zn at 1.99 Å, 1 Np at 2.03 Å and 1 Ba at 2.69 Å"}, "shortest_distances_of_other_pairs_Å": {"Ba–Zn": 3.5, "Zn–Np": 3.62, "Ba–Np": 3.73, "Np–Np": 4.0}, "lowest_mixture_of_other_formulas": [{"formula": "BaNpO4", "space_group": "Pbcm", "share_of_atoms": 0.75, "formation_energy_eV_per_atom": -3.286, "structure_is_from": "the Materials Project"}, {"formula": "ZnO", "space_group": "P6_3mc", "share_of_atoms": 0.25, "formation_energy_eV_per_atom": -1.636, "structure_is_from": "the Materials Project"}], "energy_above_that_mixture_meV_per_atom": 69}, "notes_on_the_results": {"notes": ["Through its 7 O, Ba shares edges with 2 Ba, 1 Zn and 4 Np, and corners with 4 Zn. Through its 4 O, Zn shares an edge with 1 Ba, and corners with 4 Ba and 4 Np. Through its 6 O, Np shares edges with 4 Ba, and corners with 4 Zn and 2 Np (Np–O–Np 144°).", "The band gap is direct, at Γ. The valence bands are as high at the zone-boundary point k = (0, 1, 0.5), to within 0.01 eV. r²SCAN puts the filled 5f levels of neptunium too high and the empty ones too low, so the real gap may be much wider than r²SCAN's, as it was by 1.5 to 2 eV in our tests of three dioxides. Here k is in the reciprocal axes of the conventional cell."]}, "run_times": {"relaxation_and_ground_state": ["The learned potential PET-OMat, first guess at the structure, which DFT may not use (16 atoms): 9 s on 4 vCPUs (Intel Xeon).", "r²SCAN single point, 11 runs: from 14 s (16 atoms, 24 k-points, light settings) to 94 s (32 atoms, 12 k-points, spin-polarised, light settings) on 4 vCPUs (Intel Xeon), summing to 8.2 min.", "r²SCAN single point, 12 runs (spin-polarised): from 17 s (32 atoms, 12 k-points, light settings) to 85 s (32 atoms, 18 k-points, light settings) on 16 vCPUs, summing to 7.9 min.", "r²SCAN relaxation (16 atoms, 45 k-points, spin-polarised, 8 steps): 83 s on 16 vCPUs (Intel Xeon).", "r²SCAN single point with band energies, 3 runs (16 atoms, spin-polarised): from 21 s (24 k-points, bands at 20 k-points) to 2.3 min (180 k-points, bands at 181 k-points) on 16 vCPUs (Intel Xeon), summing to 4.2 min.", "r²SCAN+SOC single point with band energies, 2 runs (16 atoms, 24 k-points): 1.9 min (bands at 20 k-points) and 7.5 min (with a search for the band edges over many further k-points) on 16 vCPUs (Intel Xeon).", "Together these used 6.7 vCPU-hours."]}}